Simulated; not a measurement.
{"formula": "BaSr2O3", "space_group": "P-3m1", "property": "surface energy and band edges", "of": {"face": "(1 0 -1 1)", "termination": "half a plane of Ba, with O at 0.46 Å beneath it as cut"}, "method": {"name": "r²SCAN on a slab, with HSE06 for the band edges that are marked so", "program": "dft", "known_error": "In our tests on ten faces, ionisation energies were on average 0.4 eV off in HSE06 and 0.8 in r²SCAN, and up to 1.1 and 1.7 too low (MgO), and seven faces' affinities 0.3 and 0.4 eV off on average, and up to 0.9 and 1.2; the surface energy is untested."}, "notes": ["The band edges are the crystal's own, and leave out the face's states in the gap.", "The cut leaves half of one plane on each side, and a face that ends in a whole plane can have very different values.", "The cut breaks 11.0 Sr–O (2.61 Å) and 8.2 Ba–O (2.72 Å) bonds per nm², for the two new faces together.", "The slab is bare and stoichiometric. A learned potential (PET-OMat) chose its cut and starting positions, from which r²SCAN relaxed it, with its middle held. A reconstruction may have been missed.", "The remaining notes are on the crystal's structure and ground state.", "The gap in r²SCAN is typically 20 to 30% too narrow, by our tests."], "structure": {"cell": {"a": 3.731, "c": 9.195}, "sites": [["Ba", "1a", 0, 0, 0], ["Sr", "2d", "1/3", "2/3", 0.3404], ["O", "1b", 0, 0, 0.5], ["O", "2d", "1/3", "2/3", 0.8189]], "relaxed_in": "r²SCAN", "starting_structure": "a calculated one from the Open Quantum Materials Database", "slab": {"atoms": 84, "thickness_A": 21.3, "surface_cell": {"a": 7.46, "b": 9.92, "gamma": 79.2}}}, "values": {"surface_energy_J_per_m2": 0.7, "ionisation_energy_eV": 3.33, "electron_affinity_eV": 0.15, "ionisation_energy_hse06_eV": 3.94, "electron_affinity_hse06_eV": -0.21, "filled_surface_states_above_valence_top_eV": 0.11, "tensile_surface_stress_averaged_over_directions_N_per_m": 1.2, "outer_atoms_move_out_from_slab_middle_A": {"Ba": 0.28}}, "ground_state": {"method": "r²SCAN", "program": "dft", "energy_above_hull_meV_per_atom": 20, "magnetic_order": "none"}, "run_times": {"this_property": ["The learned potential PET-OMat, first guess at the structure, which DFT may not use (6 atoms): 8 s on 4 vCPUs (Intel Xeon).", "The learned potential PET-OMat, screening and relaxations of candidate slabs, 3 runs (at most 128 atoms): from 42 s (1 face) to 2.9 min (14 faces) on 16 vCPUs, summing to 4.4 min.", "r²SCAN relaxation in a fixed cell (30 atoms, 10 k-points, cell with vacuum, 4 steps): 29 s on 4 vCPUs (AMD EPYC 9R45).", "r²SCAN relaxation in a fixed cell, 7 runs (cell with vacuum): from 17 s (30 atoms, 10 k-points, 6 steps) to 59 s (84 atoms, 6 k-points, 7 steps) on 16 vCPUs (AMD EPYC), summing to 3.9 min.", "r²SCAN single point, 7 runs: from 5 s (6 atoms, 120 k-points) to 1.8 min (30 atoms, 12 k-points, cell with vacuum) on 4 vCPUs, summing to 3.5 min.", "r²SCAN single point, 8 runs (cell with vacuum): from 15 s (30 atoms, 18 k-points) to 48 s (84 atoms, 9 k-points) on 16 vCPUs (AMD EPYC), summing to 3.9 min.", "r²SCAN single point (60 atoms, 9 k-points, cell with vacuum): 3 s on one H100 GPU.", "r²SCAN single point with band energies, 4 runs (cell with vacuum): from 43 s (42 atoms, 18 k-points, bands at 21 k-points) to 95 s (84 atoms, 9 k-points, bands at 17 k-points) on 16 vCPUs (AMD EPYC), summing to 4.7 min.", "r²SCAN single point with band energies, 2 runs (6 atoms, bands at 1 k-point): 6 s (50 k-points) and 6 s (72 k-points) on 4 vCPUs (AMD EPYC).", "HSE06 single point with band energies (6 atoms, 50 k-points, bands at 1 k-point): 6 s on 16 vCPUs (AMD EPYC).", "HSE06 single point, 4 runs (cell with vacuum): from 8.1 min (30 atoms, 8 k-points) to 1.9 h (60 atoms, 4 k-points) on 16 vCPUs (AMD EPYC), summing to 2.8 h.", "Together these used 50 vCPU-hours and 3 s of an H100.", "These runs were for 4 cuts of its faces together."]}}